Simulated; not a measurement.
{"fragment": "Ni(tmeda)Cl2", "formula": "NiC6H16N2Cl2", "abbreviations": {"tmeda": "tetramethylethylenediamine, C6H16N2"}, "face": "NiSi(010)", "about": "Part of a network of reactions for the thermal atomic layer deposition of NiSi on itself. The slab was cut from the crystal at rev-vdW-DF2's lattice (a = 5.156, b = 3.364, c = 5.600 Å), and is 6.7 Å thick, with its lowest 40% of atoms held and Ni and Si outermost. In rev-vdW-DF2 its surface energy is 16% above that of the lowest face that was tried, (111), at chemical potentials midway between those of the film's equilibria with its two neighbouring solids. In rev-vdW-DF2's tests of this slab with Cl, CO and an adatom, a finer k-mesh than the energies' moved an energy of adsorption by up to 0.01 eV (0.9%), a wider cell (where the site was the same) by 0.05 eV (3.9%), and more held layers by 0.03 eV (2.3%), where the percentages are of those energies' mean size. Large adsorbates in the wide cell also shift the top atoms sideways, by up to 0.5 Å, which those tests don't cover. ", "method": "Plane-wave PAW DFT. rev-vdW-DF2 made the structures and vibrations, from starts that learned potentials proposed, and r²SCAN+rVV10, optB88-vdW and RPBE are single points on those structures. optB88-vdW is close kin to rev-vdW-DF2, so their agreement shows little, and RPBE has no dispersion, so it binds large fragments too weakly. A star marks what is adsorbed. Each fragment is alone in its cell on a clean face, where a film that grows is crowded and rough. Energies are electronic, with no zero-point energy unless they say so. The slab is Ni60Si60, with its lowest 48 atoms held, in a cell of 1.73 nm² by 25 Å, with a dipole correction. Its k-mesh is 2×2 shifted for structures and 3×3 shifted for energies, which are extrapolated from a Gaussian smearing of 0.2 eV. Each energy had a search for lower electronic states. rev-vdW-DF2's also tested for a magnet, and the other methods have spin only where it found one. Free molecules and solids were relaxed in rev-vdW-DF2 too, in cells and meshes of their own, and each method has one cutoff for them and the slab. Atoms count as bonded within 1.22 times the sum of their covalent radii plus 0.1 Å, and hollows of different stacking aren't told apart. Wavenumbers are with the slab held still, so by the reduced mass the stretch of a bond to one of its atoms is too low, by up to about half where that atom is much the lighter.", "search": "The learned potential PET-MAD relaxed 112 starts, which were made by bringing the free molecule down onto the face, and as that could put its centre on the slab, 72 more that were docked. It then tried 96 changes to the lowest. Another learned potential relaxed 144 more starts. DFT relaxed 5 of the proposed structures.", "known_errors": ["Against 9 binding energies of H, O and small molecules on Ru, Rh and Ir, derived from measurements, the mean absolute error was 0.33 eV (29% of the mean size) in rev-vdW-DF2, 0.49 (43%) in r²SCAN+rVV10, 0.33 (29%) in optB88-vdW and 0.29 (25%) in RPBE. In rev-vdW-DF2, all of them were too strong. RPBE's error is mostly that of NH₃ and two alkanes, which it binds too weakly or not at all. In rev-vdW-DF2, 7 differences between them of over 0.2 eV (0.61 on average) were 25% off, and 100% had the right sign. So rev-vdW-DF2 missed our pass mark (0.2 eV and 25%, with differences under 50% off and 85% right in sign). Trends between faces are barely tested. No measured case had a halogen, a precursor or a large ligand, or was on Mo or a compound.", "In all 26 whole reactions that were checked against tabulated enthalpies (of metal halides, carbonyls and RuO₄), all four methods put the way from the gaseous precursor to the film too far uphill, by a mean 1.6 to 1.9 eV a molecule (47% to 57% of the mean size). Their spread doesn't show this error, and how it's shared among the steps is unknown.", "A random 75 early fragments were searched again, about three times as hard and from another seed. In rev-vdW-DF2 that found a state over 0.1 eV lower (3% of a mean formation energy) in 6 of them, by at most 0.8 eV. The larger ones among them had had about 50 to 65 starts on PET-MAD, where later ones have 112."], "first_starts_that_became_something_else_on_PET-MAD": {"Ni(tmeda)Cl* + Cl*": 23, "Ni(tmeda)* + 2 Cl*": 14}, "adsorption_energy_eV": {"reaction": "Ni(tmeda)Cl2(g) → Ni(tmeda)Cl2*", "rev-vdW-DF2": -2.97, "r²SCAN+rVV10": -2.58, "optB88-vdW": -3.05, "RPBE": -1.1, "range": "1.95 eV, 80% of their mean size (0.47 eV without RPBE)", "signs": "agree"}, "formation_energy_eV": {"reaction": "Ni(solid) + 6 CH4(g) + 2 NH3(g) + 2 HCl(g) → Ni(tmeda)Cl2* + 8 H2(g)", "rev-vdW-DF2": 2.13, "r²SCAN+rVV10": 2.49, "optB88-vdW": 1.83, "RPBE": 5.73, "range": "3.90 eV, 128% of their mean size (0.66 eV without RPBE)", "signs": "agree"}, "desorption": {"about": "Whole, by detailed balance with an ideal gas, assuming that every collision sticks with no barrier, on 15 sites a nm². It may react sooner. The adsorbate's atoms vibrate harmonically on a rigid slab, with imaginary modes and those under 50 cm⁻¹ raised to that, which understates the entropy of what is loosely bound.", "°C": [200, 300, 400], "rev-vdW-DF2_zero_point_change_on_adsorbing_eV": -0.0, "free_energy_of_adsorption_at_10_Pa_eV": {"rev-vdW-DF2": [-1.58, -1.31, -1.03], "r²SCAN+rVV10": [-1.2, -0.92, -0.64], "optB88-vdW": [-1.66, -1.38, -1.11], "RPBE": [0.28, 0.56, 0.84]}, "log10_rate_constant_per_s": {"rev-vdW-DF2": [-13.2, -7.8, -4.1], "r²SCAN+rVV10": [-9.1, -4.4, -1.2], "optB88-vdW": [-14.0, -8.5, -4.7], "RPBE": [6.7, 8.6, 9.9], "range": [20.7, 17.1, 14.6], "range_without_RPBE": [4.9, 4.1, 3.5]}}, "in_rev-vdW-DF2": {"bonded": "Ni to 2 Si; Cl to 1 Ni (×2)", "bonds_to_the_slab_Å": {"Ni1–Si(s)": [2.4, 2.42], "Cl26–Ni(s)": [2.3], "Cl27–Ni(s)": [2.28]}, "own_bonds_Å": {"Ni1–N6": 2.31, "C2–N6": 1.48, "N6–C7": 1.48, "N6–C11": 1.48, "C11–C14": 1.52, "Ni1–N17": 2.28, "C14–N17": 1.48, "N17–C18": 1.48, "N17–C22": 1.48, "Ni1–Cl26": 2.23, "Ni1–Cl27": 2.22}, "bader_charge_e": -0.43, "bader_charges_e": {"Ni1": 0.41, "C2": 0.3, "N6": -0.93, "C7": 0.31, "C11": 0.31, "C14": 0.31, "N17": -0.93, "C18": 0.29, "C22": 0.3, "Cl26": -0.52, "Cl27": -0.52}, "work_function_eV": {"clean": 5.02, "with_it": 3.87}, "d_band_centre_of_the_bonded_atoms_when_clean_eV": -1.77, "largest_move_of_a_slab_atom_Å": 0.35, "wavenumbers_cm-1": "45 48 57 79 80 94 112 134 166 173 178 198 216 220 230 237 246 270 273 278 295 319 337 373 375 434 440 451 476 569 759 778 912 938 990 993 1006 1024 1049 1080 1081 1104 1141 1163 1193 1227 1229 1270 1272 1334 1366 1386 1390 1409 1417 1423 1428 1430 1434 1438 1441 1449 1451 1453 1455 2873 2884 2888 2888 2894 2897 2976 2977 2984 2986 2998 3002 3048 3048 3061 3061", "poses_and_their_eV_above_it_on_the_structures_mesh": [["Ni to 2 Si; Cl to 1 Ni (×2)", 0.0], ["Ni to 2 Si; Cl to 1 Ni (×2)", 0.03], ["Ni to 1 Ni and 1 Si; Cl to 1 Si; Cl to 1 Ni", 0.38], ["Ni to 1 Si; Cl to 1 Ni; Cl to 1 Si", 0.4]], "structure_Å": "Ni1 0.00 0.00 1.97; C2 -2.32 -1.47 3.61; H3 -3.01 -1.31 2.76; H4 -1.72 -2.36 3.41; H5 -2.92 -1.62 4.53; N6 -1.45 -0.29 3.75; C7 -2.32 0.87 4.02; H8 -1.74 1.77 4.22; H9 -2.97 0.65 4.89; H10 -2.95 1.06 3.14; C11 -0.48 -0.49 4.85; H12 -0.11 -1.53 4.78; H13 -1.00 -0.40 5.83; C14 0.68 0.49 4.80; H15 0.31 1.52 4.75; H16 1.28 0.40 5.73; N17 1.55 0.27 3.62; C18 2.43 1.44 3.42; H19 3.09 1.58 4.30; H20 1.83 2.34 3.26; H21 3.07 1.26 2.54; C22 2.42 -0.90 3.82; H23 2.99 -1.09 2.90; H24 3.13 -0.71 4.65; H25 1.84 -1.80 4.05; Cl26 0.32 -2.21 1.92; Cl27 -0.38 2.19 2.01; Si(s) -1.57 -0.22 0.15; Si(s) 1.52 0.02 0.12; Ni(s) 1.66 -2.33 0.06; Ni(s) -0.54 3.26 0.00"}, "doubts": ["Some of these results are doubtful; see the notes after them."], "notes_on_the_results": {"doubts": ["Each method takes the free molecule at its own lowest spin, with 0 unpaired electrons in rev-vdW-DF2, but 2 in r²SCAN+rVV10 and 2 in RPBE. On the surface they all began from rev-vdW-DF2's spin, so one that favours another may bind it too weakly, by up to several tenths of an eV.", "In DFT 1 of its 5 starts didn't stay whole, and the lowest of those became Ni(tmeda)Cl* + Cl*, so this minimum may be a high and short-lived one, whose energy is no guide to how strongly the face binds it."]}, "run_times": ["a search for a fragment's poses with the learned potential PET-MAD (147 atoms): 2,818 s on 16 vCPUs (AMD EPYC).", "relaxations with a learned potential, and not DFT (147 atoms): 23 s on one shared H100.", "rev-vdW-DF2 relaxation of a slab, 6 runs (120 to 147 atoms): 128 to 3,096 s each on 16 vCPUs (AMD EPYC, Intel Xeon).", "rev-vdW-DF2 single point on a slab, with a search for lower electronic states, 3 runs (120 to 147 atoms): 95 to 746 s each on 16 vCPUs (AMD EPYC, Intel Xeon).", "r²SCAN+rVV10 single point on a slab, with a search for lower electronic states, 2 runs (120 to 147 atoms): 453 to 472 s each on 16 vCPUs (AMD EPYC, Intel Xeon).", "optB88-vdW single point on a slab, with a search for lower electronic states, 2 runs (120 to 147 atoms): 124 to 143 s each on 16 vCPUs (AMD EPYC, Intel Xeon).", "RPBE single point on a slab, with a search for lower electronic states, 2 runs (120 to 147 atoms): 116 to 119 s each on 16 vCPUs (AMD EPYC, Intel Xeon).", "rev-vdW-DF2 force constants of an adsorbate by finite differences in the DFT code, 5 runs (147 atoms): 1,089 to 2,097 s each on 16 vCPUs (AMD EPYC, Intel Xeon)."]}